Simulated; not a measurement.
{"material": "amorphous Al₀.₇Ta₀.₃O₁.₅₄N₀.₁₇ on 4H-SiC", "family": "amorphous insulators on GaN and silicon carbide", "design": {"channel": "4H-SiC", "host": "Al", "guest": "Ta", "share": 0.3, "nitrogen": 0.1}, "what": "one periodic stack of amorphous Al₀.₇Ta₀.₃O₁.₅₄N₀.₁₇ and 4H-SiC(0001), with two interfaces", "formula": "Al28Ta12C120H24N8O72Si120", "method": "Quenched from the melt with the learned potential PET-MAD, and partly relaxed in r²SCAN with the channel's inner planes held. The barriers use this stack's line-up, HSE06 edges for the channel, and dielectric-dependent PBE0 edges for the vibrating glass. The channel is two mirrored halves, whose backs are capped with hydrogen and face each other across a gap.", "check_against_measurements": {"summary": "Barriers for holes were compared with 18 photoemission values from three groups, mostly of simple oxides on GaN. A change of insulator within one group's values was 0.63 eV off, against 1.03 eV for predicting no change, but among the metal oxides alone it was hardly better than predicting no change. Barriers for electrons failed the same check (1.6 eV off, no better than no change), and oxynitrides, the interface's own dipole and the other properties are unchecked.", "properties": {"barrier for holes": {"bar": "missed, with an error in a change of 0.63 eV, where 0.5 was allowed and predicting no change gives 1.03", "least_change_taken_as_resolved": "0.65 eV"}}, "failed": {"barrier for electrons": "an error in a change of 1.63 eV, against a bar of 0.50 and 1.60 for predicting no change"}}, "known_limit": "Against 12 measured cases on GaN and SiC, ten of this method's conduction edges were within about 0.8 eV, as often high as low. MgO's was about 3 eV too low, and that of an oxide of Al and Ti 1.5 eV too high. So a change in the barrier for electrons between insulators was no better than predicting none.", "caveats": ["By our own rule, a cell is partly crystallised if its cations' strongest Bragg peak is over half a perfect crystal's. Glassy ones have 0.15 to 0.4 of it, and some lie between.", "The hybrid's gaps of these glasses can miss those of real films by about 2 eV either way. Silica's is 9.9 eV against a measured 8.9 (Afanas'ev and Stesmans, 2000), and MgO's barriers on GaN are 2.3 eV for holes and 0.1 for electrons, against a measured 1.2 and 2.8 (Supardan and colleagues, 2019)."], "against_photoemission": "This very pair wasn't compared. In the check's Al₂O₃ on 4H-SiC, the insulator's conduction edge over the channel's valence edge is 0.82 eV below one group's measured value, and the barrier for holes is 0.71 eV above one group's measured value. Nitrogen moves the valence edge, and this design may miss by another amount.", "quench_ps": 13.8, "partly_crystallised": false, "strongest_bragg_peak_of_the_cations": 0.325, "barriers_ev": {"electrons": 0.832, "holes": 2.106}, "r2scan_gap_at_one_k_point_ev": 2.71, "largest_force_left_ev_angstrom": 0.064, "structure_from_learned_potential": {"lattice_angstrom": [[9.228, 5.328, 0.0], [-9.228, 5.328, 0.0], [0.0, 0.0, 44.391]], "sites_fractional": [["Si", 0.0007, 0.508, 0.6173], ["Si", 0.164, 0.8367, 0.6176], ["Si", 0.0002, 0.0048, 0.6172], ["Si", 0.1631, 0.338, 0.6194], ["Si", 0.3316, 0.6682, 0.6175], ["Si", 0.3307, 0.1684, 0.6178], ["Si", 0.4989, 0.5015, 0.6176], ["Si", 0.6613, 0.8324, 0.6179], ["Si", 0.5011, 0.0009, 0.6166], ["Si", 0.6634, 0.333, 0.6197], ["Si", 0.8325, 0.6741, 0.6171], ["Si", 0.8328, 0.1732, 0.6172], ["C", 0.167, 0.6707, 0.603], ["C", 0.3338, 0.0031, 0.6037], ["C", 0.1659, 0.1718, 0.6038], ["C", 0.3314, 0.5013, 0.604], ["C", 0.4976, 0.8336, 0.6029], ["C", 0.4987, 0.3342, 0.6041], ["C", 0.6643, 0.6685, 0.6029], ["C", 0.8306, 0.002, 0.6046], ["C", 0.6653, 0.1694, 0.6031], ["C", 0.8304, 0.5029, 0.6048], ["C", 0.9989, 0.8381, 0.6025], ["C", 0.9995, 0.3388, 0.6033], ["Si", 0.1668, 0.6672, 0.5607], ["Si", 0.3335, 0.0006, 0.5609], ["Si", 0.1667, 0.1679, 0.561], ["Si", 0.3326, 0.4999, 0.5611], ["Si", 0.4995, 0.833, 0.5605], ["Si", 0.5, 0.3332, 0.5612], ["Si", 0.6661, 0.667, 0.5606], ["Si", 0.8326, 1.0, 0.5612], ["Si", 0.6663, 0.1675, 0.5607], ["Si", 0.8324, 0.5, 0.5613], ["Si", 0.9999, 0.8341, 0.5605], ["Si", 0.0004, 0.3345, 0.5609], ["C", 0.1667, 0.5, 0.5466], ["C", 0.3333, 0.8333, 0.5466], ["C", 0.1667, 1.0, 0.5466], ["C", 0.3333, 0.3333, 0.5466], ["C", 0.5, 0.6667, 0.5466], ["C", 0.5, 0.1667, 0.5466], ["C", 0.6667, 0.5, 0.5466], ["C", 0.8333, 0.8333, 0.5466], ["C", 0.6667, 1.0, 0.5466], ["C", 0.8333, 0.3333, 0.5466], ["C", 0.0, 0.6667, 0.5466], ["C", 0.0, 0.1667, 0.5466], ["Si", 0.1667, 0.5, 0.5039], ["Si", 0.3333, 0.8333, 0.5039], ["Si", 0.1667, 1.0, 0.5039], ["Si", 0.3333, 0.3333, 0.5039], ["Si", 0.5, 0.6667, 0.5039], ["Si", 0.5, 0.1667, 0.5039], ["Si", 0.6667, 0.5, 0.5039], ["Si", 0.8333, 0.8333, 0.5039], ["Si", 0.6667, 1.0, 0.5039], ["Si", 0.8333, 0.3333, 0.5039], ["Si", 0.0, 0.6667, 0.5039], ["Si", 0.0, 0.1667, 0.5039], ["C", 0.1667, 0.6667, 0.4897], ["C", 0.3333, 0.0, 0.4897], ["C", 0.1667, 0.1667, 0.4897], ["C", 0.3333, 0.5, 0.4897], ["C", 0.5, 0.8333, 0.4897], ["C", 0.5, 0.3333, 0.4897], ["C", 0.6667, 0.6667, 0.4897], ["C", 0.8333, 0.0, 0.4897], ["C", 0.6667, 0.1667, 0.4897], ["C", 0.8333, 0.5, 0.4897], ["C", 0.0, 0.8333, 0.4897], ["C", 0.0, 0.3333, 0.4897], ["Si", 0.1667, 0.6667, 0.4472], ["Si", 0.3333, 0.0, 0.4472], ["Si", 0.1667, 0.1667, 0.4472], ["Si", 0.3333, 0.5, 0.4472], ["Si", 0.5, 0.8333, 0.4472], ["Si", 0.5, 0.3333, 0.4472], ["Si", 0.6667, 0.6667, 0.4472], ["Si", 0.8333, 0.0, 0.4472], ["Si", 0.6667, 0.1667, 0.4472], ["Si", 0.8333, 0.5, 0.4472], ["Si", 0.0, 0.8333, 0.4472], ["Si", 0.0, 0.3333, 0.4472], ["C", 1.0, 0.5, 0.4331], ["C", 0.1667, 0.8333, 0.4331], ["C", 0.0, 0.0, 0.4331], ["C", 0.1667, 0.3333, 0.4331], ["C", 0.3333, 0.6667, 0.4331], ["C", 0.3333, 0.1667, 0.4331], ["C", 0.5, 0.5, 0.4331], ["C", 0.6667, 0.8333, 0.4331], ["C", 0.5, 1.0, 0.4331], ["C", 0.6667, 0.3333, 0.4331], ["C", 0.8333, 0.6667, 0.4331], ["C", 0.8333, 0.1667, 0.4331], ["Si", 1.0, 0.5, 0.3905], ["Si", 0.1667, 0.8333, 0.3905], ["Si", 0.0, 0.0, 0.3905], ["Si", 0.1667, 0.3333, 0.3905], ["Si", 0.3333, 0.6667, 0.3905], ["Si", 0.3333, 0.1667, 0.3905], ["Si", 0.5, 0.5, 0.3905], ["Si", 0.6667, 0.8333, 0.3905], ["Si", 0.5, 1.0, 0.3905], ["Si", 0.6667, 0.3333, 0.3905], ["Si", 0.8333, 0.6667, 0.3905], ["Si", 0.8333, 0.1667, 0.3905], ["C", 0.1667, 0.6667, 0.3763], ["C", 0.3333, 0.0, 0.3763], ["C", 0.1667, 0.1667, 0.3763], ["C", 0.3333, 0.5, 0.3763], ["C", 0.5, 0.8333, 0.3763], ["C", 0.5, 0.3333, 0.3763], ["C", 0.6667, 0.6667, 0.3763], ["C", 0.8333, 0.0, 0.3763], ["C", 0.6667, 0.1667, 0.3763], ["C", 0.8333, 0.5, 0.3763], ["C", 0.0, 0.8333, 0.3763], ["C", 0.0, 0.3333, 0.3763], ["H", 0.1667, 0.6667, 0.3521], ["H", 0.3333, 0.0, 0.3521], ["H", 0.1667, 0.1667, 0.3521], ["H", 0.3333, 0.5, 0.3521], ["H", 0.5, 0.8333, 0.3521], ["H", 0.5, 0.3333, 0.3521], ["H", 0.6667, 0.6667, 0.3521], ["H", 0.8333, 0.0, 0.3521], ["H", 0.6667, 0.1667, 0.3521], ["H", 0.8333, 0.5, 0.3521], ["H", 0.0, 0.8333, 0.3521], ["H", 0.0, 0.3333, 0.3521], ["Si", 0.0061, 0.5048, 0.0024], ["Si", 0.1729, 0.8352, 0.9995], ["Si", 0.9993, 0.9995, 0.0016], ["Si", 0.1621, 0.3307, 0.0023], ["Si", 0.3369, 0.6665, 0.0003], ["Si", 0.3305, 0.1731, 0.9988], ["Si", 0.5049, 0.5045, 0.9998], ["Si", 0.6689, 0.8342, 0.9996], ["Si", 0.5008, 0.0015, 0.9991], ["Si", 0.6591, 0.3329, 0.9987], ["Si", 0.84, 0.6703, 0.9982], ["Si", 0.8327, 0.1709, 0.9993], ["C", 0.1726, 0.6706, 0.0152], ["C", 0.3357, 0.005, 0.0128], ["C", 0.1639, 0.1658, 0.0154], ["C", 0.334, 0.4994, 0.0136], ["C", 0.5019, 0.8345, 0.0139], ["C", 0.4982, 0.3363, 0.0145], ["C", 0.672, 0.6699, 0.0137], ["C", 0.8328, 0.003, 0.0136], ["C", 0.6658, 0.1684, 0.013], ["C", 0.8329, 0.5, 0.0128], ["C", 0.0046, 0.8348, 0.014], ["C", 0.9976, 0.3341, 0.0153], ["Si", 0.1682, 0.6678, 0.0572], ["Si", 0.3338, 0.0011, 0.056], ["Si", 0.1665, 0.1663, 0.0573], ["Si", 0.3338, 0.5001, 0.0567], ["Si", 0.5003, 0.8336, 0.0565], ["Si", 0.4997, 0.3338, 0.0566], ["Si", 0.6679, 0.6672, 0.0564], ["Si", 0.8329, 0.0007, 0.0566], ["Si", 0.6663, 0.167, 0.0562], ["Si", 0.8325, 0.4999, 0.0561], ["Si", 0.001, 0.8333, 0.0566], ["Si", 0.9989, 0.3329, 0.0574], ["C", 0.1667, 0.5, 0.0708], ["C", 0.3333, 0.8333, 0.0708], ["C", 0.1667, 1.0, 0.0708], ["C", 0.3333, 0.3333, 0.0708], ["C", 0.5, 0.6667, 0.0708], ["C", 0.5, 0.1667, 0.0708], ["C", 0.6667, 0.5, 0.0708], ["C", 0.8333, 0.8333, 0.0708], ["C", 0.6667, 1.0, 0.0708], ["C", 0.8333, 0.3333, 0.0708], ["C", 0.0, 0.6667, 0.0708], ["C", 0.0, 0.1667, 0.0708], ["Si", 0.1667, 0.5, 0.1134], ["Si", 0.3333, 0.8333, 0.1134], ["Si", 0.1667, 1.0, 0.1134], ["Si", 0.3333, 0.3333, 0.1134], ["Si", 0.5, 0.6667, 0.1134], ["Si", 0.5, 0.1667, 0.1134], ["Si", 0.6667, 0.5, 0.1134], ["Si", 0.8333, 0.8333, 0.1134], ["Si", 0.6667, 1.0, 0.1134], ["Si", 0.8333, 0.3333, 0.1134], ["Si", 0.0, 0.6667, 0.1134], ["Si", 0.0, 0.1667, 0.1134], ["C", 0.1667, 0.6667, 0.1276], ["C", 0.3333, 0.0, 0.1276], ["C", 0.1667, 0.1667, 0.1276], ["C", 0.3333, 0.5, 0.1276], ["C", 0.5, 0.8333, 0.1276], ["C", 0.5, 0.3333, 0.1276], ["C", 0.6667, 0.6667, 0.1276], ["C", 0.8333, 0.0, 0.1276], ["C", 0.6667, 0.1667, 0.1276], ["C", 0.8333, 0.5, 0.1276], ["C", 0.0, 0.8333, 0.1276], ["C", 0.0, 0.3333, 0.1276], ["Si", 0.1667, 0.6667, 0.1702], ["Si", 0.3333, 0.0, 0.1702], ["Si", 0.1667, 0.1667, 0.1702], ["Si", 0.3333, 0.5, 0.1702], ["Si", 0.5, 0.8333, 0.1702], ["Si", 0.5, 0.3333, 0.1702], ["Si", 0.6667, 0.6667, 0.1702], ["Si", 0.8333, 0.0, 0.1702], ["Si", 0.6667, 0.1667, 0.1702], ["Si", 0.8333, 0.5, 0.1702], ["Si", 0.0, 0.8333, 0.1702], ["Si", 0.0, 0.3333, 0.1702], ["C", 1.0, 0.5, 0.1842], ["C", 0.1667, 0.8333, 0.1842], ["C", 0.0, 0.0, 0.1842], ["C", 0.1667, 0.3333, 0.1842], ["C", 0.3333, 0.6667, 0.1842], ["C", 0.3333, 0.1667, 0.1842], ["C", 0.5, 0.5, 0.1842], ["C", 0.6667, 0.8333, 0.1842], ["C", 0.5, 1.0, 0.1842], ["C", 0.6667, 0.3333, 0.1842], ["C", 0.8333, 0.6667, 0.1842], ["C", 0.8333, 0.1667, 0.1842], ["Si", 1.0, 0.5, 0.2269], ["Si", 0.1667, 0.8333, 0.2269], ["Si", 0.0, 0.0, 0.2269], ["Si", 0.1667, 0.3333, 0.2269], ["Si", 0.3333, 0.6667, 0.2269], ["Si", 0.3333, 0.1667, 0.2269], ["Si", 0.5, 0.5, 0.2269], ["Si", 0.6667, 0.8333, 0.2269], ["Si", 0.5, 1.0, 0.2269], ["Si", 0.6667, 0.3333, 0.2269], ["Si", 0.8333, 0.6667, 0.2269], ["Si", 0.8333, 0.1667, 0.2269], ["C", 0.1667, 0.6667, 0.2411], ["C", 0.3333, 0.0, 0.2411], ["C", 0.1667, 0.1667, 0.2411], ["C", 0.3333, 0.5, 0.2411], ["C", 0.5, 0.8333, 0.2411], ["C", 0.5, 0.3333, 0.2411], ["C", 0.6667, 0.6667, 0.2411], ["C", 0.8333, 0.0, 0.2411], ["C", 0.6667, 0.1667, 0.2411], ["C", 0.8333, 0.5, 0.2411], ["C", 0.0, 0.8333, 0.2411], ["C", 0.0, 0.3333, 0.2411], ["H", 0.1667, 0.6667, 0.2652], ["H", 0.3333, 0.0, 0.2652], ["H", 0.1667, 0.1667, 0.2652], ["H", 0.3333, 0.5, 0.2652], ["H", 0.5, 0.8333, 0.2652], ["H", 0.5, 0.3333, 0.2652], ["H", 0.6667, 0.6667, 0.2652], ["H", 0.8333, 0.0, 0.2652], ["H", 0.6667, 0.1667, 0.2652], ["H", 0.8333, 0.5, 0.2652], ["H", 0.0, 0.8333, 0.2652], ["H", 0.0, 0.3333, 0.2652], ["N", 0.1538, 0.8367, 0.6554], ["Ta", 0.491, 0.8306, 0.6879], ["O", 0.0849, 0.2784, 0.9147], ["O", 0.806, 0.354, 0.8623], ["O", 0.3055, 0.9274, 0.8111], ["O", 0.262, 0.9958, 0.7525], ["O", 0.9459, 0.7473, 0.8109], ["O", 0.6529, 0.313, 0.6567], ["N", 0.1608, 0.0068, 0.7017], ["O", 0.5013, 0.9878, 0.9617], ["O", 0.8273, 0.8287, 0.6985], ["O", 0.1225, 0.4644, 0.8696], ["O", 0.9182, 0.161, 0.8631], ["Al", 0.9992, 0.3486, 0.9438], ["O", 0.9862, 0.765, 0.9096], ["Ta", 0.72, 0.6889, 0.8157], ["O", 0.5221, 0.6258, 0.8194], ["O", 0.4968, 0.146, 0.696], ["Al", 0.6824, 0.3771, 0.839], ["O", 0.8385, 0.2932, 0.7019], ["O", 0.5092, 0.8431, 0.9215], ["Ta", 0.4987, 0.6534, 0.9289], ["O", 0.7836, 0.8941, 0.8239], ["O", 0.5146, 0.9967, 0.6539], ["Al", 0.999, 0.3726, 0.6766], ["Al", 0.3825, 0.6401, 0.8036], ["Al", 0.1424, 0.6791, 0.6823], ["O", 0.8738, 0.2267, 0.8147], ["O", 0.8313, 0.6995, 0.6537], ["O", 0.6805, 0.7063, 0.9139], ["O", 0.5606, 0.0903, 0.7691], ["Al", 0.9667, 0.1106, 0.8958], ["Al", 0.4273, 0.886, 0.8336], ["O", 0.5413, 0.3293, 0.7396], ["Al", 0.3057, 0.5026, 0.6834], ["O", 0.33, 0.3391, 0.7003], ["O", 0.4334, 0.2664, 0.7941], ["Ta", 0.8638, 0.9381, 0.7335], ["O", 0.5197, 0.2217, 0.8531], ["Al", 0.9938, 0.8313, 0.6773], ["N", 0.3161, 0.1933, 0.9613], ["Al", 0.79, 0.0551, 0.8342], ["O", 0.8332, 0.1837, 0.9611], ["Al", 0.3481, 0.2062, 0.8651], ["O", 0.6911, 0.8182, 0.7542], ["O", 0.0013, 0.1526, 0.715], ["Ta", 0.5888, 0.9248, 0.7596], ["Al", 0.5421, 0.0851, 0.8753], ["O", 0.1948, 0.0327, 0.856], ["Al", 0.1512, 0.554, 0.7481], ["O", 0.7171, 0.3635, 0.7987], ["Al", 0.2362, 0.6625, 0.875], ["O", 0.1956, 0.7182, 0.9143], ["O", 0.999, 0.0025, 0.964], ["Al", 0.3139, 0.0005, 0.679], ["O", 0.4897, 0.6529, 0.697], ["O", 0.3869, 0.4337, 0.9177], ["O", 0.104, 0.7268, 0.8582], ["O", 0.4973, 0.8417, 0.7967], ["Al", 0.1445, 0.1628, 0.9437], ["O", 0.0344, 0.5123, 0.9659], ["O", 0.6109, 0.0187, 0.8451], ["O", 0.0112, 0.0112, 0.6547], ["Ta", 0.0925, 0.7089, 0.8082], ["Al", 0.0179, 0.6421, 0.9368], ["N", 0.1529, 0.3416, 0.6586], ["Al", 0.9648, 0.3508, 0.8483], ["O", 0.0255, 0.7213, 0.7057], ["O", 0.4475, 0.8108, 0.7342], ["O", 0.8344, 0.1958, 0.6538], ["O", 0.3609, 0.6138, 0.8943], ["O", 0.332, 0.6669, 0.6551], ["Al", 0.597, 0.402, 0.7756], ["O", 0.6463, 0.4068, 0.9074], ["O", 0.3525, 0.6711, 0.9626], ["Ta", 0.5174, 0.3412, 0.6984], ["O", 0.0652, 0.0271, 0.9108], ["Al", 0.8821, 0.3643, 0.7919], ["O", 0.6538, 0.0015, 0.7014], ["O", 0.2729, 0.5507, 0.7742], ["O", 0.3208, 0.1595, 0.6555], ["O", 0.6663, 0.5271, 0.6986], ["Ta", 0.1475, 0.1595, 0.6857], ["Al", 0.3445, 0.8187, 0.9418], ["Ta", 0.8746, 0.8342, 0.9322], ["O", 0.973, 0.3848, 0.7578], ["O", 0.3196, 0.8434, 0.6947], ["Al", 0.6735, 0.1657, 0.6784], ["O", 0.6238, 0.322, 0.9629], ["Al", 0.1033, 0.8324, 0.7387], ["O", 0.6396, 0.8122, 0.6549], ["Ta", 0.1731, 0.8905, 0.8822], ["O", 0.3037, 0.6936, 0.8342], ["O", 0.9826, 0.8926, 0.7532], ["Ta", 0.39, 0.0812, 0.782], ["Ta", 0.4817, 0.3276, 0.9331], ["O", 0.9302, 0.4413, 0.9196], ["O", 0.1296, 0.31, 0.9658], ["O", 0.7063, 0.55, 0.8433], ["Al", 0.2496, 0.4171, 0.888], ["O", 0.8146, 0.9937, 0.9174], ["N", 0.8738, 0.692, 0.9601], ["Al", 0.6609, 0.6663, 0.6765], ["O", 0.8032, 0.0821, 0.7534], ["O", 0.6851, 0.5875, 0.7794], ["Al", 0.7648, 0.344, 0.9017], ["O", 0.2868, 0.3242, 0.8617], ["O", 0.0019, 0.5015, 0.8175], ["Al", 0.6688, 0.013, 0.9348], ["O", 0.5189, 0.5208, 0.9627], ["O", 0.3786, 0.1751, 0.9039], ["O", 0.0122, 0.5207, 0.6547], ["N", 0.1134, 0.6984, 0.7659], ["N", 0.1556, 0.5218, 0.705], ["O", 0.6748, 0.8356, 0.9625], ["N", 0.3657, 0.9161, 0.8745], ["Al", 0.904, 0.2407, 0.7321], ["O", 0.6626, 0.1464, 0.9072], ["O", 0.5077, 0.5073, 0.6543], ["O", 0.1885, 0.8177, 0.9627]]}, "structure_after_r2scan": {"lattice_angstrom": [[9.228, 5.328, 0.0], [-9.228, 5.328, 0.0], [0.0, 0.0, 44.391]], "sites_fractional": [["Si", 0.0005, 0.5045, 0.617], ["Si", 0.1642, 0.8332, 0.6173], ["Si", 0.9999, 0.0012, 0.6169], ["Si", 0.1631, 0.3345, 0.6191], ["Si", 0.3314, 0.6653, 0.6173], ["Si", 0.3315, 0.1659, 0.6174], ["Si", 0.4999, 0.4984, 0.6171], ["Si", 0.6615, 0.8294, 0.6176], ["Si", 0.5004, 0.9978, 0.6162], ["Si", 0.663, 0.3303, 0.6193], ["Si", 0.8327, 0.6711, 0.6166], ["Si", 0.8324, 0.1707, 0.6168], ["C", 0.1667, 0.6675, 0.6029], ["C", 0.3335, 0.0004, 0.6034], ["C", 0.1658, 0.1687, 0.6037], ["C", 0.3321, 0.4988, 0.604], ["C", 0.4977, 0.8311, 0.6028], ["C", 0.4987, 0.3316, 0.6037], ["C", 0.6648, 0.6662, 0.6026], ["C", 0.8308, 0.9999, 0.6046], ["C", 0.6649, 0.1667, 0.6029], ["C", 0.8305, 0.5002, 0.6047], ["C", 0.9991, 0.8352, 0.6023], ["C", 0.9995, 0.3361, 0.6031], ["Si", 0.1668, 0.6667, 0.5606], ["Si", 0.3334, 0.0001, 0.5608], ["Si", 0.1667, 0.1673, 0.561], ["Si", 0.3327, 0.4994, 0.5611], ["Si", 0.4994, 0.8325, 0.5605], ["Si", 0.4999, 0.3327, 0.561], ["Si", 0.6663, 0.6666, 0.5605], ["Si", 0.8326, 0.9996, 0.5611], ["Si", 0.6662, 0.167, 0.5606], ["Si", 0.8324, 0.4996, 0.5612], ["Si", 0.9999, 0.8337, 0.5604], ["Si", 0.0003, 0.3341, 0.5608], ["C", 0.1667, 0.5, 0.5466], ["C", 0.3333, 0.8333, 0.5466], ["C", 0.1667, 1.0, 0.5466], ["C", 0.3333, 0.3333, 0.5466], ["C", 0.5, 0.6667, 0.5466], ["C", 0.5, 0.1667, 0.5466], ["C", 0.6667, 0.5, 0.5466], ["C", 0.8333, 0.8333, 0.5466], ["C", 0.6667, 1.0, 0.5466], ["C", 0.8333, 0.3333, 0.5466], ["C", 0.0, 0.6667, 0.5466], ["C", 0.0, 0.1667, 0.5466], ["Si", 0.1667, 0.5, 0.5039], ["Si", 0.3333, 0.8333, 0.5039], ["Si", 0.1667, 1.0, 0.5039], ["Si", 0.3333, 0.3333, 0.5039], ["Si", 0.5, 0.6667, 0.5039], ["Si", 0.5, 0.1667, 0.5039], ["Si", 0.6667, 0.5, 0.5039], ["Si", 0.8333, 0.8333, 0.5039], ["Si", 0.6667, 1.0, 0.5039], ["Si", 0.8333, 0.3333, 0.5039], ["Si", 0.0, 0.6667, 0.5039], ["Si", 0.0, 0.1667, 0.5039], ["C", 0.1667, 0.6667, 0.4897], ["C", 0.3333, 0.0, 0.4897], ["C", 0.1667, 0.1667, 0.4897], ["C", 0.3333, 0.5, 0.4897], ["C", 0.5, 0.8333, 0.4897], ["C", 0.5, 0.3333, 0.4897], ["C", 0.6667, 0.6667, 0.4897], ["C", 0.8333, 0.0, 0.4897], ["C", 0.6667, 0.1667, 0.4897], ["C", 0.8333, 0.5, 0.4897], ["C", 0.0, 0.8333, 0.4897], ["C", 0.0, 0.3333, 0.4897], ["Si", 0.1667, 0.6667, 0.4472], ["Si", 0.3333, 0.0, 0.4472], ["Si", 0.1667, 0.1667, 0.4472], ["Si", 0.3333, 0.5, 0.4472], ["Si", 0.5, 0.8333, 0.4472], ["Si", 0.5, 0.3333, 0.4472], ["Si", 0.6667, 0.6667, 0.4472], ["Si", 0.8333, 0.0, 0.4472], ["Si", 0.6667, 0.1667, 0.4472], ["Si", 0.8333, 0.5, 0.4472], ["Si", 0.0, 0.8333, 0.4472], ["Si", 0.0, 0.3333, 0.4472], ["C", 1.0, 0.5, 0.4331], ["C", 0.1667, 0.8333, 0.4331], ["C", 0.0, 0.0, 0.4331], ["C", 0.1667, 0.3333, 0.4331], ["C", 0.3333, 0.6667, 0.4331], ["C", 0.3333, 0.1667, 0.4331], ["C", 0.5, 0.5, 0.4331], ["C", 0.6667, 0.8333, 0.4331], ["C", 0.5, 1.0, 0.4331], ["C", 0.6667, 0.3333, 0.4331], ["C", 0.8333, 0.6667, 0.4331], ["C", 0.8333, 0.1667, 0.4331], ["Si", 1.0, 0.5, 0.3905], ["Si", 0.1667, 0.8333, 0.3905], ["Si", 0.0, 0.0, 0.3905], ["Si", 0.1667, 0.3333, 0.3905], ["Si", 0.3333, 0.6667, 0.3905], ["Si", 0.3333, 0.1667, 0.3905], ["Si", 0.5, 0.5, 0.3905], ["Si", 0.6667, 0.8333, 0.3905], ["Si", 0.5, 1.0, 0.3905], ["Si", 0.6667, 0.3333, 0.3905], ["Si", 0.8333, 0.6667, 0.3905], ["Si", 0.8333, 0.1667, 0.3905], ["C", 0.1667, 0.6667, 0.3763], ["C", 0.3333, 0.0, 0.3763], ["C", 0.1667, 0.1667, 0.3763], ["C", 0.3333, 0.5, 0.3763], ["C", 0.5, 0.8333, 0.3763], ["C", 0.5, 0.3333, 0.3763], ["C", 0.6667, 0.6667, 0.3763], ["C", 0.8333, 0.0, 0.3763], ["C", 0.6667, 0.1667, 0.3763], ["C", 0.8333, 0.5, 0.3763], ["C", 0.0, 0.8333, 0.3763], ["C", 0.0, 0.3333, 0.3763], ["H", 0.1667, 0.6667, 0.3521], ["H", 0.3333, 0.0, 0.3521], ["H", 0.1667, 0.1667, 0.3521], ["H", 0.3333, 0.5, 0.3521], ["H", 0.5, 0.8333, 0.3521], ["H", 0.5, 0.3333, 0.3521], ["H", 0.6667, 0.6667, 0.3521], ["H", 0.8333, 0.0, 0.3521], ["H", 0.6667, 0.1667, 0.3521], ["H", 0.8333, 0.5, 0.3521], ["H", 0.0, 0.8333, 0.3521], ["H", 0.0, 0.3333, 0.3521], ["Si", 0.0052, 0.5015, 0.0022], ["Si", 0.1726, 0.8318, 0.9993], ["Si", 0.9994, 0.997, 0.0015], ["Si", 0.1627, 0.3287, 0.0021], ["Si", 0.3368, 0.663, 0.0004], ["Si", 0.3309, 0.1698, 0.9986], ["Si", 0.5048, 0.5018, 0.0], ["Si", 0.6687, 0.8326, 0.9999], ["Si", 0.5008, 0.998, 0.999], ["Si", 0.6595, 0.3298, 0.9989], ["Si", 0.8395, 0.6672, 0.9985], ["Si", 0.8329, 0.1677, 0.9993], ["C", 0.1718, 0.6673, 0.015], ["C", 0.3358, 0.002, 0.0126], ["C", 0.1644, 0.1638, 0.0151], ["C", 0.334, 0.4966, 0.0137], ["C", 0.5014, 0.8319, 0.014], ["C", 0.4986, 0.3339, 0.0145], ["C", 0.6715, 0.6679, 0.0137], ["C", 0.8334, 0.0009, 0.0137], ["C", 0.6659, 0.1654, 0.0129], ["C", 0.8328, 0.4971, 0.0128], ["C", 0.0049, 0.8327, 0.0139], ["C", 0.998, 0.332, 0.0151], ["Si", 0.1681, 0.6673, 0.0571], ["Si", 0.3337, 0.0005, 0.0559], ["Si", 0.1665, 0.1659, 0.0571], ["Si", 0.3336, 0.4994, 0.0567], ["Si", 0.5001, 0.8331, 0.0566], ["Si", 0.4995, 0.3334, 0.0566], ["Si", 0.6679, 0.6669, 0.0564], ["Si", 0.833, 0.0003, 0.0566], ["Si", 0.6663, 0.1663, 0.0562], ["Si", 0.8324, 0.4993, 0.0561], ["Si", 0.0012, 0.8331, 0.0565], ["Si", 0.9988, 0.3325, 0.0572], ["C", 0.1667, 0.5, 0.0708], ["C", 0.3333, 0.8333, 0.0708], ["C", 0.1667, 1.0, 0.0708], ["C", 0.3333, 0.3333, 0.0708], ["C", 0.5, 0.6667, 0.0708], ["C", 0.5, 0.1667, 0.0708], ["C", 0.6667, 0.5, 0.0708], ["C", 0.8333, 0.8333, 0.0708], ["C", 0.6667, 1.0, 0.0708], ["C", 0.8333, 0.3333, 0.0708], ["C", 0.0, 0.6667, 0.0708], ["C", 0.0, 0.1667, 0.0708], ["Si", 0.1667, 0.5, 0.1134], ["Si", 0.3333, 0.8333, 0.1134], ["Si", 0.1667, 1.0, 0.1134], ["Si", 0.3333, 0.3333, 0.1134], ["Si", 0.5, 0.6667, 0.1134], ["Si", 0.5, 0.1667, 0.1134], ["Si", 0.6667, 0.5, 0.1134], ["Si", 0.8333, 0.8333, 0.1134], ["Si", 0.6667, 1.0, 0.1134], ["Si", 0.8333, 0.3333, 0.1134], ["Si", 0.0, 0.6667, 0.1134], ["Si", 0.0, 0.1667, 0.1134], ["C", 0.1667, 0.6667, 0.1276], ["C", 0.3333, 0.0, 0.1276], ["C", 0.1667, 0.1667, 0.1276], ["C", 0.3333, 0.5, 0.1276], ["C", 0.5, 0.8333, 0.1276], ["C", 0.5, 0.3333, 0.1276], ["C", 0.6667, 0.6667, 0.1276], ["C", 0.8333, 0.0, 0.1276], ["C", 0.6667, 0.1667, 0.1276], ["C", 0.8333, 0.5, 0.1276], ["C", 0.0, 0.8333, 0.1276], ["C", 0.0, 0.3333, 0.1276], ["Si", 0.1667, 0.6667, 0.1702], ["Si", 0.3333, 0.0, 0.1702], ["Si", 0.1667, 0.1667, 0.1702], ["Si", 0.3333, 0.5, 0.1702], ["Si", 0.5, 0.8333, 0.1702], ["Si", 0.5, 0.3333, 0.1702], ["Si", 0.6667, 0.6667, 0.1702], ["Si", 0.8333, 0.0, 0.1702], ["Si", 0.6667, 0.1667, 0.1702], ["Si", 0.8333, 0.5, 0.1702], ["Si", 0.0, 0.8333, 0.1702], ["Si", 0.0, 0.3333, 0.1702], ["C", 1.0, 0.5, 0.1842], ["C", 0.1667, 0.8333, 0.1842], ["C", 0.0, 0.0, 0.1842], ["C", 0.1667, 0.3333, 0.1842], ["C", 0.3333, 0.6667, 0.1842], ["C", 0.3333, 0.1667, 0.1842], ["C", 0.5, 0.5, 0.1842], ["C", 0.6667, 0.8333, 0.1842], ["C", 0.5, 1.0, 0.1842], ["C", 0.6667, 0.3333, 0.1842], ["C", 0.8333, 0.6667, 0.1842], ["C", 0.8333, 0.1667, 0.1842], ["Si", 1.0, 0.5, 0.2269], ["Si", 0.1667, 0.8333, 0.2269], ["Si", 0.0, 0.0, 0.2269], ["Si", 0.1667, 0.3333, 0.2269], ["Si", 0.3333, 0.6667, 0.2269], ["Si", 0.3333, 0.1667, 0.2269], ["Si", 0.5, 0.5, 0.2269], ["Si", 0.6667, 0.8333, 0.2269], ["Si", 0.5, 1.0, 0.2269], ["Si", 0.6667, 0.3333, 0.2269], ["Si", 0.8333, 0.6667, 0.2269], ["Si", 0.8333, 0.1667, 0.2269], ["C", 0.1667, 0.6667, 0.2411], ["C", 0.3333, 0.0, 0.2411], ["C", 0.1667, 0.1667, 0.2411], ["C", 0.3333, 0.5, 0.2411], ["C", 0.5, 0.8333, 0.2411], ["C", 0.5, 0.3333, 0.2411], ["C", 0.6667, 0.6667, 0.2411], ["C", 0.8333, 0.0, 0.2411], ["C", 0.6667, 0.1667, 0.2411], ["C", 0.8333, 0.5, 0.2411], ["C", 0.0, 0.8333, 0.2411], ["C", 0.0, 0.3333, 0.2411], ["H", 0.1667, 0.6667, 0.2652], ["H", 0.3333, 0.0, 0.2652], ["H", 0.1667, 0.1667, 0.2652], ["H", 0.3333, 0.5, 0.2652], ["H", 0.5, 0.8333, 0.2652], ["H", 0.5, 0.3333, 0.2652], ["H", 0.6667, 0.6667, 0.2652], ["H", 0.8333, 0.0, 0.2652], ["H", 0.6667, 0.1667, 0.2652], ["H", 0.8333, 0.5, 0.2652], ["H", 0.0, 0.8333, 0.2652], ["H", 0.0, 0.3333, 0.2652], ["N", 0.1564, 0.8314, 0.6552], ["Ta", 0.4906, 0.8224, 0.6875], ["O", 0.0873, 0.2656, 0.9145], ["O", 0.8064, 0.3357, 0.8616], ["O", 0.3047, 0.9079, 0.8105], ["O", 0.2587, 0.9757, 0.7514], ["O", 0.95, 0.7308, 0.8108], ["O", 0.6509, 0.3092, 0.6564], ["N", 0.1665, 0.005, 0.7005], ["O", 0.5011, 0.9801, 0.9616], ["O", 0.83, 0.8219, 0.6983], ["O", 0.1242, 0.449, 0.8691], ["O", 0.9206, 0.1448, 0.8627], ["Al", 0.9986, 0.3401, 0.9439], ["O", 0.9866, 0.7533, 0.9094], ["Ta", 0.7202, 0.6695, 0.815], ["O", 0.5223, 0.606, 0.8182], ["O", 0.4988, 0.1403, 0.6955], ["Al", 0.6825, 0.3575, 0.8382], ["O", 0.8373, 0.2845, 0.7019], ["O", 0.5085, 0.8327, 0.921], ["Ta", 0.4974, 0.6431, 0.9291], ["O", 0.785, 0.8756, 0.8231], ["O", 0.5099, 0.9921, 0.6536], ["Al", 0.9967, 0.3647, 0.6762], ["Al", 0.3818, 0.6215, 0.8032], ["Al", 0.1453, 0.6733, 0.6817], ["O", 0.8748, 0.2079, 0.8142], ["O", 0.8329, 0.6953, 0.6533], ["O", 0.6805, 0.6971, 0.9145], ["O", 0.556, 0.0717, 0.7686], ["Al", 0.9684, 0.0984, 0.8958], ["Al", 0.4282, 0.8686, 0.833], ["O", 0.5431, 0.3221, 0.7374], ["Al", 0.304, 0.4933, 0.6836], ["O", 0.332, 0.3357, 0.6995], ["O", 0.4335, 0.2494, 0.7922], ["Ta", 0.8675, 0.9269, 0.7337], ["O", 0.5201, 0.2029, 0.8527], ["Al", 0.9963, 0.8261, 0.6767], ["N", 0.3167, 0.1869, 0.9608], ["Al", 0.7926, 0.0371, 0.8338], ["O", 0.8342, 0.177, 0.9611], ["Al", 0.3516, 0.1922, 0.8654], ["O", 0.6929, 0.8038, 0.7537], ["O", 0.9992, 0.1398, 0.7149], ["Ta", 0.5887, 0.908, 0.7597], ["Al", 0.5446, 0.0663, 0.8748], ["O", 0.1981, 0.0185, 0.8564], ["Al", 0.15, 0.5364, 0.7478], ["O", 0.7172, 0.3446, 0.7979], ["Al", 0.2372, 0.6484, 0.8747], ["O", 0.1972, 0.7088, 0.9142], ["O", 0.9987, 0.9975, 0.9638], ["Al", 0.3188, 0.9947, 0.6784], ["O", 0.4893, 0.6438, 0.6961], ["O", 0.3907, 0.4234, 0.9174], ["O", 0.1036, 0.7096, 0.8583], ["O", 0.4962, 0.8225, 0.7965], ["Al", 0.1449, 0.1567, 0.9436], ["O", 0.0311, 0.506, 0.9655], ["O", 0.6126, 0.9999, 0.8445], ["O", 0.0118, 0.0037, 0.6545], ["Ta", 0.0945, 0.6901, 0.8081], ["Al", 0.0207, 0.6361, 0.9369], ["N", 0.1525, 0.3367, 0.6583], ["Al", 0.9661, 0.3333, 0.8479], ["O", 0.0281, 0.7157, 0.7052], ["O", 0.4497, 0.7972, 0.7336], ["O", 0.8335, 0.1943, 0.6533], ["O", 0.3602, 0.6006, 0.8943], ["O", 0.33, 0.6629, 0.6551], ["Al", 0.5979, 0.384, 0.7739], ["O", 0.6471, 0.3922, 0.9066], ["O", 0.3524, 0.6642, 0.9626], ["Ta", 0.52, 0.3374, 0.6959], ["O", 0.0663, 0.0149, 0.9106], ["Al", 0.8827, 0.3452, 0.7915], ["O", 0.654, 0.9945, 0.6999], ["O", 0.2725, 0.534, 0.7737], ["O", 0.3247, 0.1574, 0.6551], ["O", 0.6702, 0.5223, 0.698], ["Ta", 0.1489, 0.154, 0.6851], ["Al", 0.3462, 0.8117, 0.942], ["Ta", 0.8772, 0.8262, 0.9319], ["O", 0.9734, 0.3671, 0.7575], ["O", 0.3213, 0.8373, 0.6949], ["Al", 0.6719, 0.159, 0.6781], ["O", 0.6252, 0.3161, 0.9629], ["Al", 0.0978, 0.8107, 0.7397], ["O", 0.6392, 0.8056, 0.6545], ["Ta", 0.176, 0.8749, 0.882], ["O", 0.3034, 0.676, 0.8338], ["O", 0.9828, 0.8775, 0.7537], ["Ta", 0.3855, 0.0616, 0.7812], ["Ta", 0.484, 0.3165, 0.9329], ["O", 0.9322, 0.4286, 0.9186], ["O", 0.1313, 0.3069, 0.9655], ["O", 0.7072, 0.5306, 0.8423], ["Al", 0.2522, 0.4039, 0.8877], ["O", 0.8164, 0.9827, 0.9173], ["N", 0.8726, 0.6868, 0.9603], ["Al", 0.6625, 0.6601, 0.6758], ["O", 0.8, 0.0666, 0.7529], ["O", 0.6902, 0.5704, 0.7788], ["Al", 0.766, 0.3291, 0.9011], ["O", 0.2907, 0.3104, 0.8617], ["O", 0.0033, 0.4827, 0.817], ["Al", 0.6695, 0.9983, 0.9357], ["O", 0.5181, 0.5163, 0.9628], ["O", 0.3809, 0.1613, 0.9041], ["O", 0.013, 0.5151, 0.6546], ["N", 0.1113, 0.6788, 0.7657], ["N", 0.155, 0.5133, 0.7048], ["O", 0.6745, 0.8371, 0.9626], ["N", 0.3669, 0.8978, 0.8735], ["Al", 0.9005, 0.2253, 0.7314], ["O", 0.6642, 0.1316, 0.9067], ["O", 0.5115, 0.5002, 0.6539], ["O", 0.1884, 0.8115, 0.9624]]}, "definitions": "The barrier for holes is the channel's valence edge less the insulator's, and that for electrons is the insulator's conduction edge less the channel's. By our own rule, the glass's valence edge passes over one filled level for every 20 anions, which in oxides usually puts it 0.2 to 0.7 eV under the highest, and with nitrogen can put it further. Its conduction edge passes over up to as many empty levels that are spread over fewer than ten atoms.", "run_times": ["r²SCAN and HSE06 on the channel's crystal (8 atoms): 8 s on 16 vCPUs (Intel Xeon).", "melt, quench and vibrations of the glass with PET-MAD, 6 runs (117 atoms): 2,170 to 2,951 s each on 4 vCPUs (AMD EPYC).", "r²SCAN relaxation of the glass in the DFT code, 6 runs (117 atoms): 241 to 539 s each on 16 vCPUs (AMD EPYC, Intel Xeon).", "levels of the glass in the DFT code, once with HSE06 and twice with dielectric-dependent PBE0, 6 runs (117 atoms): 189 to 455 s each on 16 vCPUs (AMD EPYC).", "melt and quench of the insulator on the channel with PET-MAD, 10 runs (288 atoms): 1,236 to 1,869 s each on 16 vCPUs (AMD EPYC).", "r²SCAN relaxation of the stack in the DFT code, 10 runs (384 atoms): 249 to 500 s each on 16 vCPUs (AMD EPYC, Intel Xeon)."]}